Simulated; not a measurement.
{"formula": "Cs2Ce(BO3)2", "space_group": "R-3m", "property": "relaxed structure and formation energy", "method": {"name": "r²SCAN", "program": "dft", "known_error": "On oxides and halides in our tests, it missed measured formation enthalpies by 0.07 eV per atom and volumes by 1% on average. Its competing phases and elements may have used any of our builds. Put on one zero, their energies agreed within 0.13 meV per atom in nine of ten, but about one magnetic run in fifty ended in another state."}, "notes": ["A learned potential took the relaxation's first steps, and DFT finished it. No distortion of lower symmetry was looked for, except any that an order of spins or orbitals brings, so the crystal may be unstable against one.", "The hull is built from a list of measured and predicted phases of these elements, in the same method. Most of those were relaxed by a learned potential and then loosely by DFT, which in a few left the potential's cell as it was.", "The formation energy is relative to bcc Cs, fcc Ce, α-rhombohedral B and O₂ molecules.", "Our list of phases has no other structure of this formula, so none was compared.", "The gap in r²SCAN is typically 20 to 30% too narrow, by our tests."], "values": {"formation_energy_eV_per_atom": -2.753, "energy_above_hull_meV_per_atom": 27, "cohesive_energy_eV_per_atom": 5.91, "band_gap_eV": 1.55, "gap_is_direct": true, "least_direct_gap_eV": 1.55, "density_g_per_cm3": 4.7, "volume_Å3_per_atom": 16.81, "magnetic_order": "none", "dimensions_of_bonding": 3, "is_polar": false, "nearest_neighbours_Å": {"B–O": 1.38, "Ce–O": 2.26, "Cs–O": 3.05}, "neighbours": {"Cs": "9 O (6 at 3.05 and 3 at 3.55 Å) [3 more O at 4.01 Å]", "Ce": "6 O at 2.26 Å [CeO₆ octahedron]", "B": "3 O at 1.38 Å", "O": "1 B at 1.38 Å, 1 Ce at 2.26 Å and 3 Cs (2 at 3.05 and 1 at 3.55 Å)"}, "shortest_distances_of_other_pairs_Å": {"Cs–B": 3.45, "Cs–Cs": 3.73}, "lowest_mixture_of_other_formulas": [{"formula": "CsBO2", "space_group": "R-3c", "share_of_atoms": 0.727, "formation_energy_eV_per_atom": -2.429, "structure_is_from": "the Materials Project"}, {"formula": "CeO2", "space_group": "Fm-3m", "share_of_atoms": 0.273, "formation_energy_eV_per_atom": -3.718, "structure_is_from": "the Materials Project"}], "energy_above_that_mixture_meV_per_atom": 27}, "structure": {"cell": {"a": 5.609, "c": 20.359}, "sites": [["Cs", "6c", 0, 0, 0.2119], ["Ce", "3a", 0, 0, 0], ["B", "6c", 0, 0, 0.3959], ["O", "18h", 0.1424, 0.8576, 0.6032]], "relaxed_in": "r²SCAN", "before_relaxation": {"source": "a calculated one from the Alexandria database", "space_group": "R-3m", "cell": {"a": 5.637, "c": 21.191}, "sites": [["Cs", "6c", 0, 0, 0.2145], ["Ce", "3a", 0, 0, 0], ["B", "6c", 0, 0, 0.3941], ["O", "18h", 0.1427, 0.8573, 0.605]]}}, "notes_on_the_results": {"notes": ["Through its 6 O, Ce shares corners with 6 B. Through its 3 O, B shares corners with 3 Ce. That count leaves out Cs.", "No moments survive from a start with parallel spins.", "The band gap is direct, at Γ."]}, "run_times": {"relaxation_and_ground_state": ["The learned potential PET-MAD, first guess at the structure, which DFT may not use (11 atoms): 10 s on 4 vCPUs (AMD EPYC).", "r²SCAN single point, 2 runs (11 atoms): 11 s (4×4×4 k-mesh, spin-polarised) and 13 s (245 k-points) on 4 vCPUs (Intel Xeon).", "r²SCAN relaxation (11 atoms, 4×4×4 k-mesh, 5 steps): 14 s on 4 vCPUs (Intel Xeon).", "r²SCAN single point with band energies, 2 runs (11 atoms, 4×4×4 k-mesh): 11 s (bands at 50 k-points) and 12 s (bands at 3 k-points) on 4 vCPUs (Intel Xeon).", "Together these used 4.7 vCPU-minutes."]}}